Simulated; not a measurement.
{"material": "amorphous Si₄₃Y₂₆Al₂₄B₇ oxide", "nominal_atomic_percent": {"Al": 8.84, "B": 2.58, "O": 63.17, "Si": 15.84, "Y": 9.58}, "how_its_cells_were_made": "The learned potential PET-MAD-S 1.6 cooled 6 melts of about 101 atoms (starting temperature 4200 to 4500 K) at 110 to 120 K/ps, with its pressure corrected to DFT's, to 45% of their starting temperature, and then to 300 K in a few ps. VASP, in r²SCAN+rVV10 without spin, then relaxed each glass's atoms and volume at 0 K. Springs kept the hot anions from pairing. So fast a quench leaves more disorder than a real glass has, and the composition may really crystallise or unmix.", "cell": "Number 6 of 6. One cell's values scatter about the glass's.", "atoms_in_the_cell": {"Al": 9, "B": 3, "O": 65, "Si": 16, "Y": 10}, "structure": {"method": "A learned potential's quench, last relaxed in r²SCAN+rVV10 by our DFT code.", "cubic_cell_side_angstrom": 10.998, "positions_angstrom": {"Al": [[9.16, 5.27, 6.01], [1.3, 8.07, 8.3], [0.55, 9.36, 5.6], [1.64, 1.23, 6.99], [3.25, 5.43, 8.85], [2.87, 0.9, 10.01], [9.79, 4.1, 0.94], [2.64, 1.98, 1.8], [2.22, 6.51, 5.98]], "B": [[5.8, 4.35, 4.84], [9.87, 4.63, 3.51], [3.99, 2.51, 8.15]], "O": [[10.41, 5.98, 6.94], [4.36, 9.13, 0.33], [3.58, 6.46, 7.38], [5.22, 1.94, 7.98], [10.94, 3.91, 8.6], [4.24, 10.82, 9.29], [7.48, 10.54, 6.85], [7.71, 10.15, 10.32], [3.91, 1.9, 3.06], [1.28, 3.7, 4.02], [0.24, 9.35, 3.83], [9.96, 9.53, 6.28], [8.42, 6.54, 5.05], [6.63, 2.0, 2.68], [7.15, 6.9, 10.13], [6.05, 6.2, 7.85], [5.58, 8.64, 8.86], [5.69, 3.03, 4.75], [6.35, 5.22, 3.97], [2.83, 2.17, 5.75], [5.27, 0.48, 4.55], [1.85, 7.04, 4.24], [3.99, 3.88, 8.34], [9.5, 5.96, 9.38], [1.98, 4.8, 6.29], [7.85, 1.99, 8.79], [4.53, 6.38, 9.84], [3.92, 6.45, 5.11], [5.4, 4.78, 6.09], [1.9, 2.32, 10.8], [10.2, 10.94, 10.66], [9.36, 1.07, 5.64], [1.65, 10.68, 10.37], [0.33, 0.76, 8.28], [2.61, 5.03, 10.41], [4.48, 9.76, 6.91], [9.81, 3.56, 2.59], [8.66, 5.42, 0.81], [6.07, 7.33, 5.69], [10.25, 5.88, 3.14], [8.31, 4.07, 6.97], [3.65, 6.74, 2.45], [9.54, 9.16, 1.38], [9.22, 2.77, 10.97], [2.82, 1.74, 8.34], [2.55, 3.79, 1.67], [6.66, 1.84, 0.06], [1.55, 10.8, 5.93], [8.37, 0.43, 1.51], [8.16, 9.92, 4.46], [7.01, 7.81, 3.31], [3.96, 8.9, 4.28], [7.35, 4.27, 9.88], [1.33, 7.68, 1.31], [9.68, 4.15, 4.77], [1.4, 8.04, 6.53], [5.76, 10.81, 1.69], [0.41, 4.57, 0.6], [3.71, 0.92, 0.61], [0.53, 2.51, 6.19], [2.87, 8.55, 8.93], [0.11, 9.14, 8.91], [3.04, 10.18, 2.27], [1.29, 1.13, 2.7], [1.2, 6.34, 8.73]], "Si": [[0.29, 10.62, 9.48], [6.94, 6.69, 4.41], [7.82, 2.7, 10.27], [4.24, 10.44, 1.2], [3.44, 7.44, 3.87], [6.85, 0.98, 1.46], [4.13, 9.42, 8.44], [4.98, 6.34, 6.48], [5.38, 1.84, 3.71], [8.79, 10.54, 5.83], [8.22, 5.71, 10.31], [10.78, 5.49, 8.43], [5.85, 7.08, 9.22], [8.88, 10.29, 0.4], [1.79, 3.43, 5.52], [1.83, 3.88, 0.2]], "Y": [[10.67, 2.04, 4.01], [0.85, 9.75, 1.68], [1.39, 5.67, 2.55], [9.77, 2.42, 7.58], [6.01, 9.57, 5.22], [3.25, 7.38, 0.38], [9.23, 8.24, 3.38], [6.51, 0.05, 8.76], [3.05, 0.1, 4.31], [6.4, 3.8, 7.84]]}}, "density": {"method": "The volume that VASP's r²SCAN+rVV10 gave after the learned potential's quench.", "known_error": "It was 4% from the measured density (root mean square) in 45 oxide glasses and dense films.", "g_per_cm3": 3.31}, "thermal_conductivity": {"method": "Calculated by the harmonic theory of Allen and Feldman, in r²SCAN+rVV10 without spin, by our plane-wave PAW DFT code. That relaxed the cell's atoms again at its volume, to 0.003 eV/Å, and found its force constants by perturbation theory, at 500 eV and Γ. They were interpolated to 4×4×4 wavevectors, with the long-ranged forces of the Born charges. A mode's diffusivity sums its couplings to the others by the heat flux, and we gave that sum's delta function a Gaussian's standard deviation of 1.3 meV, which is four spacings of the lower half of the modes. The modes have Bose–Einstein statistics, and the structure is frozen at every temperature. Anharmonicity, the long free paths of sound waves, any electrons' heat and a film's interfaces are left out.", "known_error": "It usually reads low, and it failed its check on films. For about 55 bulk oxide glasses at room temperature, it gave a median 0.8 of the measured value, and 0.65 to 1.1 for eight in ten. About a quarter of those were measured as diffusivities, which we multiplied by our own heat capacities. For 19 oxide and nitride films the median was 0.8 too, but that range was 0.5 to 1.6, and it predicted the changes between one laboratory's films no better than assuming none. In–Zn and In–Ga–Zn oxides read 0.45 to 0.75, and no oxide of Hf or Zr could be checked. Other temperatures are nearly unchecked, and the cold values can be much lower still, as Si₃N₄'s was at 100 K.", "cautions": ["Some of these results are doubtful; see the notes after them."], "at_300_k_w_per_m_k": 0.837, "along_x_y_and_z_at_300_k_w_per_m_k": [0.838, 0.822, 0.852], "by_temperature_w_per_m_k": {"100 K": 0.423, "150 K": 0.584, "200 K": 0.698, "250 K": 0.779, "300 K": 0.837, "400 K": 0.915, "500 K": 0.961, "600 K": 0.99}, "notes_on_the_results": {"cautions": ["In this cell, some interpolated modes away from Γ are imaginary, and are left out."]}}, "dielectric_response": {"method": "Perturbation theory in r²SCAN+rVV10 by our DFT code, on a shifted 2×2×2 mesh, with the ions' part from the harmonic modes at Γ. One soft mode can dominate that part in a cell.", "known_error": "These weren't themselves checked against measurements. In 356 oxide cells both constants were a median 2% above those of a method in VASP, whose static constant erred by about 25% against measured oxides. That one was 1.6 to 1.8 times too high for five of nine films with much La or Zr, and only 0.4 to 0.6 of the four highest measured constants, those of Nb₂O₅, SrTa₂O₆, LaLuO₃ and a bismuth borate.", "electronic_dielectric_constant": 2.78, "static_dielectric_constant": 8.58, "mean_born_charges_e": {"Al": 2.81, "B": 2.17, "O": -1.82, "Si": 3.16, "Y": 3.6}}, "run_times": ["r²SCAN+rVV10 relaxation, perturbation theory with a field and Allen–Feldman sums in our DFT code (103 atoms): 450 s on 16 vCPUs (AMD EPYC)."]}